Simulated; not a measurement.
{"material": "amorphous Ge₂₉Ga₁₈Te₅₃", "family": "selector and phase-change alloys", "design": {"base": "Te", "second": "Ga", "second_percent": 18, "third": "Ge", "third_percent": 29, "fourth": null, "fourth_percent": 0}, "nominal_atomic_percent": {"Ga": 18.0, "Ge": 29.0, "Te": 53.0}, "method": "One cell of this glass, which learned potentials quenched from the melt and DFT then relaxed. One cell's values scatter about the glass's. The melts were cooled under a load, which was chosen to bring six trial glasses near their measured densities. So fast a quench leaves more disorder than a real glass has, and the composition may really crystallise or unmix. VASP then calculated the cells in r²SCAN+rVV10 at one k-point, without spin. A cell counts as relaxed if no force is over 0.15 eV/Å. A learned potential proposes how the ions follow a strain or a field, and directions in which it slides are pinned. That can leave one cell's modulus a fifth too high. The moduli are Voigt's averages, an upper bound. Neighbours are counted within 0.4 Å of the sum of their covalent radii but not across four-membered rings, and their means are over the atoms. The mean bond length averages each kind of bond's median. The formation energy is from the elements' crystals and molecules, whose runs had their own cutoff and k-meshes, with no correction. The electrons' responses are plain r²SCAN's. The spectrum is of independent electrons on a finer mesh, with the empty bands raised by HSE06's shift. Tauc's line is fitted where α is 100,000 to 400,000 per cm. The index is at 1550 nm, from that spectrum alone. The index leaves out the defects' absorption, below the Tauc gap or under 0.25 eV in r²SCAN. A nearly gapless cell's index can be a fifth from the others'.", "check_against_measurements": {"summary": "Against measurements on chalcogenide films and glasses, this method's mean error, and its root-mean-square error in a change, were: density 3% low and 4% (32 cases, and 1 with no value); Young's modulus 14% low and 20% (32 cases); index 7% high and 11% (18 cases); dielectric constant κ 4% high and 24% (8 cases, and 2 with no value); Tauc gap 22% low and 29% (27 cases). Over amorphous materials of all sorts, they were 1% high and 2% for 50 bond lengths, and 1% high and 13% for 53 coordination numbers. Between like materials the Tauc gap did no better than predicting no change. There were too few cases to judge dielectric constant κ. No formation energy or thermal conductivity was compared.", "properties": {"density": {"bar": "met", "least_change_taken_as_resolved": "10%"}, "Young's modulus": {"bar": "missed, with an error in a change of 20%, against a bar of 13% and 44% for predicting no change", "least_change_taken_as_resolved": "22%"}, "refractive index": {"bar": "missed, with an error in a change of 11%, against a bar of 3.5% and 22% for predicting no change", "least_change_taken_as_resolved": "13%"}, "mean bond length": {"bar": "missed, with an error in a change of 2.7% among films, against a bar of 2% and 22% for predicting no change", "least_change_taken_as_resolved": "4%"}, "mean coordination number": {"bar": "missed, with an error in a change of 13% (15% among films), against a bar of 10% and 69% for predicting no change", "least_change_taken_as_resolved": "17%"}}, "failed": {"Tauc gap, between like materials": "an error in a change of 29%, against a bar of 9% and 24% for predicting no change"}}, "atoms_in_the_cell": {"Ga": 18, "Ge": 29, "Te": 53}, "density_g_per_cm3": 5.346, "youngs_modulus_gpa": 27.208, "mean_coordination": 3.14, "mean_bond_length_angstrom": 2.673, "formation_energy_ev_per_atom": -0.086, "bulk_modulus_gpa": 20.905, "shear_modulus_gpa": 10.603, "failures": [], "structure_from_the_learned_potential": {"cubic_cell_side_angstrom": 14.62, "positions_angstrom": {"Ga": [[6.989, 3.662, 13.051], [1.877, 6.899, 2.99], [1.289, 6.583, 7.239], [9.397, 13.127, 3.043], [11.919, 13.552, 5.63], [10.944, 3.866, 14.111], [2.548, 8.061, 10.494], [11.471, 1.622, 2.887], [6.266, 1.216, 10.112], [13.401, 6.116, 10.448], [10.099, 12.732, 11.58], [3.849, 1.191, 13.614], [4.566, 9.558, 13.042], [3.909, 3.185, 1.543], [14.085, 3.581, 8.527], [0.004, 13.257, 8.373], [9.438, 9.057, 3.558], [3.918, 10.984, 2.313]], "Ge": [[11.48, 9.793, 9.796], [11.839, 0.473, 13.727], [4.0, 6.909, 6.959], [4.684, 6.002, 14.151], [0.643, 10.571, 13.421], [1.361, 14.01, 1.644], [13.405, 10.063, 11.569], [7.847, 10.882, 9.436], [8.185, 0.8, 5.361], [2.933, 5.885, 9.33], [13.094, 6.394, 5.106], [3.776, 12.558, 5.712], [6.308, 13.951, 6.408], [0.354, 1.782, 0.132], [13.262, 5.233, 2.782], [8.701, 9.458, 12.879], [6.497, 7.229, 10.837], [6.165, 9.534, 5.06], [8.292, 6.024, 5.381], [12.632, 1.152, 10.439], [10.303, 2.176, 5.031], [4.871, 5.696, 4.88], [12.608, 8.352, 0.986], [5.859, 7.576, 3.614], [5.712, 3.764, 7.786], [10.476, 9.774, 0.05], [2.866, 0.601, 8.106], [1.965, 12.629, 14.139], [14.068, 7.556, 8.586]], "Te": [[12.003, 8.899, 3.633], [2.132, 14.442, 12.267], [4.511, 11.837, 14.444], [2.23, 8.312, 13.203], [2.588, 12.674, 8.534], [2.896, 4.473, 3.661], [0.672, 9.686, 9.514], [4.874, 9.49, 10.427], [0.271, 6.346, 1.047], [4.164, 9.599, 6.652], [6.38, 6.479, 8.15], [9.993, 1.716, 0.677], [0.951, 4.529, 10.549], [11.764, 1.184, 6.944], [7.551, 0.358, 2.837], [3.896, 0.513, 1.665], [10.348, 12.069, 9.056], [12.804, 7.566, 12.511], [14.356, 10.481, 1.198], [5.959, 11.788, 3.755], [2.435, 3.551, 14.015], [0.368, 1.151, 7.535], [7.645, 11.783, 12.076], [13.642, 13.226, 10.78], [11.072, 5.602, 1.43], [5.064, 4.983, 11.658], [8.663, 10.89, 1.74], [10.158, 0.746, 11.586], [8.542, 9.388, 6.035], [8.182, 6.874, 2.63], [6.438, 1.083, 12.822], [9.222, 4.784, 12.4], [9.279, 8.412, 10.527], [3.947, 8.293, 1.965], [9.303, 12.919, 5.696], [13.226, 2.85, 12.919], [7.899, 2.85, 8.982], [4.064, 0.818, 5.776], [13.941, 2.654, 2.654], [1.91, 12.04, 3.628], [3.798, 2.175, 9.897], [11.856, 8.471, 7.547], [10.568, 4.666, 5.733], [0.275, 4.411, 6.18], [6.607, 8.159, 13.998], [11.664, 11.786, 13.463], [12.014, 13.639, 2.91], [6.284, 4.192, 0.982], [6.681, 3.828, 5.043], [0.832, 8.107, 5.02], [13.64, 11.862, 6.441], [6.304, 13.449, 9.023], [11.779, 4.256, 9.547]]}}, "structure_relaxed_by_dft": {"cubic_cell_side_angstrom": 14.651, "positions_angstrom": {"Ga": [[6.884, 3.719, 13.069], [1.932, 6.744, 2.856], [1.123, 6.619, 6.997], [9.356, 13.115, 3.134], [11.836, 13.507, 5.679], [10.733, 3.891, 14.303], [2.649, 8.142, 10.323], [11.354, 1.582, 2.999], [6.219, 1.147, 10.174], [13.59, 6.152, 10.389], [10.255, 13.048, 11.606], [3.857, 1.123, 13.633], [4.63, 9.481, 13.014], [3.871, 3.071, 1.594], [14.274, 3.525, 8.441], [14.631, 13.113, 8.341], [9.343, 9.035, 3.519], [3.902, 10.857, 2.267]], "Ge": [[11.517, 9.987, 9.847], [11.939, 0.471, 13.96], [4.552, 6.816, 7.306], [4.262, 5.661, 14.115], [0.647, 10.526, 13.386], [1.339, 13.934, 1.63], [13.704, 10.25, 11.306], [7.944, 11.161, 9.427], [8.113, 0.725, 5.522], [2.734, 6.164, 8.846], [13.088, 6.543, 4.984], [3.999, 12.429, 5.707], [5.985, 14.131, 6.365], [14.372, 1.608, 0.045], [13.298, 5.174, 2.749], [8.773, 9.727, 12.934], [6.691, 7.219, 11.024], [6.068, 9.466, 5.087], [8.373, 5.971, 5.468], [12.965, 1.989, 11.043], [10.244, 2.162, 5.151], [4.884, 5.503, 5.101], [12.485, 8.343, 0.874], [5.755, 7.428, 3.731], [5.977, 3.771, 7.9], [10.569, 10.097, 0.065], [2.8, 0.656, 8.162], [1.933, 12.6, 14.127], [13.957, 7.538, 8.394]], "Te": [[11.931, 8.978, 3.514], [2.256, 14.341, 12.197], [4.442, 11.74, 14.438], [2.246, 8.256, 13.001], [2.6, 12.69, 8.396], [2.885, 4.373, 3.71], [0.679, 9.658, 9.257], [5.027, 9.451, 10.398], [0.253, 6.209, 0.95], [4.099, 9.89, 6.7], [7.001, 6.422, 8.294], [9.965, 1.558, 0.713], [1.141, 4.532, 10.407], [11.719, 1.08, 7.007], [7.538, 0.327, 2.909], [3.895, 0.419, 1.652], [10.488, 12.349, 9.103], [12.986, 7.678, 12.414], [14.411, 10.277, 1.123], [5.973, 11.655, 3.68], [2.486, 3.47, 14.031], [0.278, 1.06, 7.579], [7.775, 12.073, 12.063], [13.803, 13.002, 10.809], [10.929, 5.41, 1.729], [5.067, 5.046, 11.573], [8.628, 10.955, 1.719], [10.439, 1.058, 11.727], [8.489, 9.349, 6.004], [8.092, 6.828, 2.698], [6.462, 1.108, 12.881], [9.114, 4.909, 12.553], [9.401, 8.595, 10.641], [4.007, 8.166, 1.887], [9.214, 12.856, 5.77], [13.192, 3.618, 13.285], [8.063, 2.535, 9.027], [4.102, 1.37, 6.04], [13.861, 2.524, 2.635], [1.925, 12.023, 3.543], [3.77, 2.125, 10.055], [11.624, 8.438, 7.702], [10.685, 4.651, 5.788], [0.131, 4.373, 6.066], [6.764, 8.342, 14.051], [11.76, 12.252, 13.619], [11.973, 13.624, 2.962], [6.194, 4.168, 0.987], [6.813, 3.702, 5.143], [0.847, 8.096, 4.795], [13.59, 11.794, 6.383], [6.165, 13.442, 8.999], [11.958, 4.109, 9.547]]}}, "run_times": ["melt and quench on a learned NEP in LAMMPS, and an anneal on PET-MAD-S 1.6, 6 runs (100 atoms): 785 to 1,007 s each on 4 vCPUs (AMD EPYC, Intel Xeon).", "r²SCAN+rVV10 relaxation in VASP, 6 runs (100 atoms): 436 to 1,224 s each on 16 vCPUs (AMD EPYC, Intel Xeon).", "r²SCAN response to a field in VASP, 4 runs (100 atoms): 2,347 to 3,104 s each on 16 vCPUs (AMD EPYC, Intel Xeon).", "r²SCAN+rVV10 force constants in VASP, 4 runs (100 atoms): 535 to 717 s each on 16 vCPUs (Intel Xeon).", "r²SCAN+rVV10 elastic constants in VASP, 6 runs (100 atoms): 504 to 1,364 s each on 16 vCPUs (AMD EPYC, Intel Xeon).", "HSE06 levels in VASP, 4 runs (100 atoms): 211 to 276 s each on 16 vCPUs (AMD EPYC, Intel Xeon).", "r²SCAN optical spectrum in VASP, 4 runs (100 atoms): 398 to 516 s each on 16 vCPUs (AMD EPYC, Intel Xeon)."]}